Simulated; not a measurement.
{"formula": "C2H9N4O5P", "space_group": "P-1", "property": "effective masses", "method": {"name": "r²SCAN+rVV10 without spin–orbit coupling or phonons, as the bare bands' conductivity masses, averaged over each edge's carriers at 300 K", "program": "The DFT code and BoltzTraP2 26.3.1"}, "notes": ["A carrier's mass is the harmonic mean over directions.", "The distance to the next band is the least at one k-point, among the states within 0.1 eV of the edge.", "Values are capped at 50 mₑ. A heavier mass is only rough, and the interpolation's noise can make it far too light.", "Coordinates of k are in the reciprocal axes of the conventional cell.", "The remaining notes are on the crystal's structure and ground state.", "In a crystal of molecules, the gap in r²SCAN+rVV10 was typically 35 to 45% narrower than by G₀W₀ in our tests."], "values": {"electron_mass_mₑ": 5.5, "electron_masses_by_direction_mₑ": {"along a": 1.9, "at 20° from c": "over 50", "at 13° from the normal to the ac plane": "over 50"}, "electron_density_of_states_mass_mₑ": 8.9, "effective_density_of_conduction_states_at_300_K_per_cm3": 6.7e+20, "conduction_bottom_at": "zone-boundary point k = (0.5, 0.5, 0)", "distance_to_the_next_conduction_band_eV": 0.13, "hole_mass_mₑ": 7.1, "hole_masses_by_direction_mₑ": {"along c": 2.8, "at 15° from the normal to the bc plane": 22, "at 14° from the normal to the ac plane": "over 50"}, "hole_density_of_states_mass_mₑ": 10, "effective_density_of_valence_states_at_300_K_per_cm3": 8.4e+20, "valence_top_at": "Γ", "distance_to_the_next_valence_band_eV": 0.12}, "structure": {"cell": {"a": 6.591, "b": 8.212, "c": 8.34, "alpha": 61.78, "beta": 75.69, "gamma": 82.38}, "sites": [["C", "2i", 0.0708, 0.0831, 0.2791], ["C", "2i", 0.1643, 0.0807, 0.779], ["H", "2i", 0.0612, 0.6998, 0.6653], ["H", "2i", 0.0726, 0.3258, 0.7746], ["H", "2i", 0.1205, 0.7993, 0.2331], ["H", "2i", 0.2067, 0.2556, 0.3283], ["H", "2i", 0.2384, 0.8443, 0.7561], ["H", "2i", 0.3129, 0.5007, 0.4811], ["H", "2i", 0.3851, 0.1691, 0.8501], ["H", "2i", 0.4761, 1.0052, 0.7733], ["H", "2i", 0.5165, 0.6681, 0.9675], ["P", "2i", 0.4537, 0.5326, 0.744], ["O", "2i", 0.2255, 0.9836, 0.2667], ["O", "2i", 0.2848, 0.5405, 0.6466], ["O", "2i", 0.3213, 0.4663, 0.3775], ["O", "2i", 0.4453, 0.6863, 0.7973], ["O", "2i", 0.4328, 0.3392, 0.9241], ["N", "2i", 0.0211, 0.2067, 0.791], ["N", "2i", 0.0701, 0.2248, 0.3155], ["N", "2i", 0.1217, 0.944, 0.7455], ["N", "2i", 0.3544, 0.0832, 0.8028]], "relaxed_in": "r²SCAN+rVV10", "starting_structure": "a calculated one from the Materials Project"}, "ground_state": {"method": "r²SCAN+rVV10", "program": "dft", "energy_above_hull_meV_per_atom": 25, "magnetic_order": "none"}, "notes_on_the_results": {"notes": ["Electrons, whose edge lies at the zone-boundary point k = (0.5, 0.5, 0): 1.93 mₑ along a, 55 at 20° from c and 150 at 13° from the normal to the ac plane, with a harmonic mean of 5.53. Their density-of-states mass, with all bands and valleys, is 8.92 mₑ. At the edge's own wavevector, the next band lies 0.18 eV higher. Among the states within 0.1 eV of the edge, that vertical distance falls to about 0.13 eV.", "Holes, whose edge lies at Γ: 2.79 mₑ along c, 21.9 at 15° from the normal to the bc plane and 64 at 14° from the normal to the ac plane, with a harmonic mean of 7.15. Their density-of-states mass, with all bands and valleys, is 10.4 mₑ. At the edge's own wavevector, the next band lies 0.31 eV lower. Among the states within 0.1 eV of the edge, that vertical distance falls to about 0.12 eV."], "on_the_method": {"known_error": "We have no test on crystals of molecules or on bands as narrow as its electrons' and holes', whose masses depend strongly on the functional, and whose real carriers often hop as small polarons."}}, "run_times": {"this_property": ["r²SCAN+rVV10 single point with band energies, 5 runs (42 atoms, 36 k-points): from 8 s (bands at 1 k-point) to 24 s (bands at 320 k-points) on 16 vCPUs (AMD EPYC), summing to 91 s.", "BoltzTraP2, band interpolation and Boltzmann transport (42 atoms, 7 bands, 329 irreducible k-points): 3 s on 4 vCPUs (AMD EPYC).", "Together these used 24 vCPU-minutes."]}}